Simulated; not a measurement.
{"molecule": "Mo(Me-amd)", "what": "The cross section and rate for the ionisation of (N,N'-dimethylacetamidinato)molybdenum by electrons, with its polarisability, in the gas", "formula": "C4H9MoN2", "ligands": {"Me-amd": "N,N'-dimethylacetamidinato"}, "about": "Each species is calculated as one molecule in vacuum, in its lowest form found. Molecules are chosen to fill series, and some have never been made.", "series": ["The ions of M(Me-amd), in the gas", "The ions of MoX, in the gas", "The ions of MoOₙ(Me-amd), in the gas"], "method": {"structure": "The lowest form found of the neutral, a sextet, from starts that the learned potential OrbMol-v2 proposed. It was relaxed in ωB97X-D3(BJ), in PySCF.", "cross_section": "The binary-encounter-Bethe (BEB) model of Kim and Rudd (Phys. Rev. A 50, 3954), a formula with no fitted constant, on the binding and kinetic energies of Hartree–Fock orbitals from PySCF 2.15.1. Those are in def2-TZVP. The level with the largest share (92%) of the orbital that ωB97X-D3(BJ)'s ion lacks is moved to ωB97M-V's vertical ionisation energy, as is any that lies above that, and the others keep Hartree–Fock's energies, which are often too deep. The rates depend strongly on those levels, so they're rougher than the peak. It's the total over all the ions that a collision gives, but leaves out excitation followed by autoionisation. Orbitals of like energies are listed together. Atoms beyond Ne have that basis uncontracted, and SBKJC core potentials, after Huo and Kim (Chem. Phys. Lett. 319, 576). Ionisation from those cores is left out.", "on_G₀W₀'s_levels": "The same sum, on ωB97X-D3(BJ)'s orbitals in that basis, with their binding energies from PySCF's G₀W₀ (density-fitted, by analytic continuation), and with no level moved. Each estimates a band of the photoelectron spectrum, without spin–orbit coupling, though beyond about 20 eV a real band often breaks up into satellites. Levels that DFT puts deeper than 40 eV only keep DFT's energies, and are marked so. A level's make-up is Löwdin's, in the free atoms' orbitals. Each spin has levels of its own, which only roughly stand for the ion's multiplets.", "dipole_and_polarisability": "ωB97M-V without its VV10 term, in PySCF, with all electrons in x2c-TZVPPall and diffuse functions. The polarisability is the electronic part alone, from the dipole in small static fields."}, "checks_against_measurements": ["On 1 measured peak cross section of a transition metal's compound, BEB on Hartree–Fock's levels is off by 0.30 Å² (2.0%), but that is too few to judge. BEB on G₀W₀'s levels is off by 9.7%.", "The rates, and the cross sections away from the peak, aren't checked.", "On 23 measured first photoelectron bands of transition metals' compounds (mostly closed shells), G₀W₀ is off by a mean of 0.25 eV (2.6%) and at most 0.7 eV, which passes the limit of 5% that was set beforehand. Their deeper levels aren't checked.", "On 16 measured polarisabilities (of hydrides, halides, three metallocenes and OsO4), ωB97M-V is off by a mean of 0.31 Å³ (3.6%), which passes the limit of 6% that was set beforehand, as do its trends. It had no case like this one, so this counts as unchecked."], "vertical_ionisation_energy_eV": {"ωB97M-V": 5.66, "PBE0-D3(BJ)": 5.7, "r²SCAN-D4": 5.77, "B2GP-PLYP-D3(BJ)": 5.61, "CCSD(T)": 5.75}, "Hartree–Fock_orbitals_[binding_eV,kinetic_eV,electrons]": [[5.9, 16.3, 1, "moved to the ionisation energy"], [8.2, 48.8, 1], [8.8, 43.6, 1], [9.5, 47.5, 1], [9.8, 53.0, 1], [10.7, 55.1, 1], [10.9, 49.4, 1], [11.3, 44.4, 1], [11.9, 44.7, 1], [12.6, 33.8, 1], [12.6, 43.0, 2], [13.1, 34.5, 1], [14.6, 37.6, 2], [15.1, 32.8, 2], [15.4, 28.5, 4], [15.9, 26.6, 2], [17.1, 26.0, 2], [17.8, 34.3, 4], [19.3, 42.0, 2], [23.9, 41.6, 2], [26.0, 37.7, 2], [27.2, 38.6, 2], [31.3, 50.1, 2], [34.3, 49.3, 2], [45.1, 51.2, 2], [46.3, 50.2, 1], [52.7, 49.6, 3], [77.6, 33.1, 1], [83.2, 32.4, 1], [306.6, 436.0, 8], [422.5, 601.8, 4]], "BEB_cross_section_Å²": {"8 eV": 0.902, "10 eV": 1.79, "12 eV": 2.9, "15 eV": 4.84, "20 eV": 8.72, "30 eV": 14.3, "50 eV": 18.8, "70 eV": 19.7, "100 eV": 19.1, "200 eV": 15.2, "500 eV": 8.94, "1000 eV": 5.43}, "its_peak": {"eV": 72, "Å²": 19.7}, "BEB_rate_coefficient_for_Maxwellian_electrons_m³_per_s": {"kT = 2 eV": {"value": 2.3e-15, "with_the_methods'_highest_and_lowest_ionisation_energies": [2.2e-15, 2.4e-15]}, "kT = 3 eV": {"value": 9.7e-15, "with_the_methods'_highest_and_lowest_ionisation_energies": [9.3e-15, 9.9e-15]}, "kT = 5 eV": {"value": 4e-14, "with_the_methods'_highest_and_lowest_ionisation_energies": [3.9e-14, 4e-14]}, "kT = 10 eV": {"value": 1.6e-13, "with_the_methods'_highest_and_lowest_ionisation_energies": [1.6e-13, 1.6e-13]}}, "on_G₀W₀'s_levels": {"G₀W₀_levels_[binding_eV,kinetic_eV,electrons,make-up]": [[5.7, 27.9, 1, "46% Mo 5s, 27% Mo 4d"], [6.9, 53.0, 1, "46% Mo 4d, 46% N 2p"], [7.6, 44.7, 1, "79% Mo 4d"], [7.6, 52.3, 1, "92% Mo 4d"], [7.9, 45.3, 1, "81% N 2p"], [7.9, 53.1, 1, "97% Mo 4d"], [8.8, 46.0, 1, "50% Mo 4d, 39% N 2p"], [9.9, 44.9, 1, "58% N 2p"], [10.3, 44.6, 1, "50% N 2p, 20% C 2p"], [11.1, 45.2, 1, "49% N 2p"], [11.4, 44.1, 1, "43% N 2p"], [11.5, 34.3, 1, "41% C 2p, 35% N 2p"], [11.8, 34.3, 1, "39% C 2p, 31% N 2p"], [13.5, 37.8, 2, "52% C 2p, 24% H 1s"], [14.0, 34.8, 2, "52% C 2p, 30% H 1s"], [14.3, 29.1, 4, "58% C 2p, 32% H 1s"], [14.7, 27.2, 2, "54% C 2p, 31% H 1s"], [15.6, 26.5, 2, "56% C 2p"], [16.1, 35.0, 3, "50% C 2p, 24% N 2p"], [16.2, 32.4, 1, "50% C 2p, 23% N 2p"], [17.2, 42.7, 2, "37% C 2p"], [21.1, 43.2, 2, "31% C 2s, 30% H 1s"], [22.8, 38.7, 2, "39% C 2s, 26% H 1s"], [23.6, 39.8, 2, "50% C 2s, 26% H 1s"], [26.4, 50.6, 2, "43% N 2s, 24% C 2p"], [28.8, 50.0, 2, "40% N 2s, 34% C 2s"], [41.6, 50.8, 2, "100% Mo 4p", "DFT's"], [42.3, 49.9, 1, "98% Mo 4p", "DFT's"], [45.2, 49.9, 3, "99% Mo 4p", "DFT's"], [69.3, 33.2, 1, "99% Mo 4s", "DFT's"], [72.0, 32.9, 1, "99% Mo 4s", "DFT's"], [280.4, 435.5, 8, "99% C 1s", "DFT's"], [391.5, 601.3, 4, "100% N 1s", "DFT's"]], "BEB_cross_section_Å²": {"8 eV": 0.827, "10 eV": 2.35, "12 eV": 4.0, "15 eV": 6.67, "20 eV": 11.6, "30 eV": 18.0, "50 eV": 22.9, "70 eV": 23.7, "100 eV": 22.8, "200 eV": 17.9, "500 eV": 10.4, "1000 eV": 6.28}, "its_peak": {"eV": 68, "Å²": 23.7}, "BEB_rate_coefficient_for_Maxwellian_electrons_m³_per_s": {"kT = 2 eV": 2.7e-15, "kT = 3 eV": 1.2e-14, "kT = 5 eV": 5.2e-14, "kT = 10 eV": 2e-13}, "agreement": "Its first level, at 5.74 eV, is 1% above ωB97M-V's vertical ionisation energy. Its peak is 20% above that on Hartree–Fock's levels, and its rate at kT = 3 eV is 27% above theirs."}, "in_ωB97M-V": {"dipole_moment_D": 2.44, "mean_polarisability_Å³": 21.9}, "atoms_in_ωB97X-D3(BJ)_Å": "Mo 0.000 0.000 0.000; C 2.892 1.274 -1.928; N 2.086 0.641 -0.908; C 2.641 0.087 0.145; C 4.128 0.062 0.385; N 1.746 -0.453 0.990; C 2.086 -1.120 2.226; H 3.595 0.570 -2.413; H 3.488 2.121 -1.537; H 2.235 1.673 -2.714; H 4.393 -0.455 1.315; H 4.517 1.091 0.430; H 4.634 -0.440 -0.455; H 2.723 -2.008 2.067; H 2.597 -0.451 2.943; H 1.158 -1.464 2.704", "run_times": ["ωB97X-D3(BJ) relaxations of a neutral species, with its vibrations, and its single points in four functionals and with spin–orbit coupling, and its ions at that structure, its Hartree–Fock orbitals and its dipole in small fields, in PySCF (16 atoms): 2,503 s on 8 vCPUs (AMD EPYC).", "ωB97X-D3(BJ) single points of a neutral and its cation, with the neutral's Hartree–Fock orbitals and G0W0 levels, in PySCF (16 atoms): 158 s on 8 vCPUs (Intel Xeon)."]}